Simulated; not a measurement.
{"formula": "Li4NiRuO6", "space_group": "C2", "property": "band gap", "method": {"name": "HSE06, without phonons or spin–orbit coupling", "program": "dft", "known_error": "In our tests on 44 magnetic insulators of 3d metals, HSE06 missed the measured gap, mostly an edge of absorption, by 0.7 eV on average, and was usually too wide."}, "notes": ["Whether the gap is direct is judged in the zone of the magnetic cell, which is twice as large as the crystal's primitive cell and folds its bands.", "An atomic sphere holds only a third to three quarters of a 4d or 5d ion's spin.", "The remaining notes are on the crystal's structure and ground state.", "r²SCAN+U can choose the wrong magnetic order, or give one to a crystal that really has none."], "caution": "Some of these results are doubtful; see the notes after them.", "structure": {"cell": {"a": 5.074, "b": 8.605, "c": 5.082, "beta": 110.71}, "sites": [["Li", "2a", 0, 0, 0], ["Li", "2a", 0, 0.3244, 0], ["Li", "2a", 0, 0.6466, 0], ["Li", "2b", 0, 0.1599, 0.5], ["Ni", "2b", 0, 0.4947, 0.5], ["Ru", "2b", 0, 0.8309, 0.5], ["O", "4c", 0.2219, 0.6589, 0.7314], ["O", "4c", 0.2495, 0.8374, 0.2816], ["O", "4c", 0.2419, 0.9841, 0.7426]], "relaxed_in": "r²SCAN+U (U = 2.4 eV on Ni)", "starting_structure": "a calculated one from the Open Quantum Materials Database"}, "values": {"band_gap_eV": 2.43, "gap_type": "indirect", "least_direct_gap_eV": 2.56, "sizes_of_the_largest_moments_within_atomic_spheres_μB": {"Ru": 1.62, "Ni": 0.94, "O": 0.23}}, "ground_state": {"method": "r²SCAN+U", "program": "dft", "energy_above_hull_meV_per_atom": 1, "band_gap_eV": 0.88, "magnetic_order": "antiferromagnetic"}, "notes_on_the_results": {"notes": ["HSE06 can hold up moments and open a false gap in a compound of a 4d or 5d metal that is really a metal, as many ruthenates and molybdates are.", "The remaining notes are on the crystal's structure and ground state.", "The ground state leaves out spin–orbit coupling, which is strong on Ru, and can change or remove the moments, and with them the order and any gap."]}, "run_times": {"this_property": ["HSE06 single point with band energies, 2 runs (24 atoms, 36 k-points, spin-polarised): 50 s (bands at 1 k-point) and 92 s (bands at 6 k-points) on 16 vCPUs."]}}